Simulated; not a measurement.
{"formula": "CaCuAu", "space_group": "P-6m2", "property": "Mössbauer parameters", "of": {"nucleus": "197Au"}, "method": {"name": "r²SCAN", "program": "dft", "known_error": "Those of linear gold(I) were 11 to 38% too small, and those of square-planar gold(III) up to 1.9 mm/s off, most of all where the measured one is near zero."}, "notes": ["Spin–orbit coupling is left out, which can move the gradients at and beside Au. In our tests it moved some heavy elements' by next to nothing, and Bi's in Bi₂Se₃ by over half.", "The line was fitted to shifts from −1.47 to +2.45 mm/s, so one outside that range may be further off."], "values": {"sites": {"Au": {"isomer_shift_mm_per_s": null, "quadrupole_splitting_mm_per_s": 2.48, "Vzz_1e21_V_per_m2": 23.4, "asymmetry": 0, "Vzz_axis": "along c"}}}, "structure": {"cell": {"a": 4.395, "c": 3.763}, "sites": [["Ca", "1a", 0, 0, 0], ["Cu", "1d", "1/3", "2/3", 0.5], ["Au", "1f", "2/3", "1/3", 0.5]], "relaxed_in": "r²SCAN", "starting_structure": "a calculated one from the Alexandria database"}, "ground_state": {"method": "r²SCAN", "program": "dft", "energy_above_hull_meV_per_atom": 83, "magnetic_order": "none"}, "notes_on_the_results": {"notes": ["The parameters are for atoms at rest. Velocities are for the γ ray of 77.3 keV. The splitting has the sign of eQVzz, for the ground level's tabulated quadrupole moment Q of +547 mb (Stone, IAEA, INDC(NDS)-0833, 2021).", "At Au the isomer shift comes out as +6.20 mm/s.", "By Löwdin's projections in the DFT code, Au's d orbitals hold 9.73 electrons, and dxy + dx²−y² − (dxz + dyz)/2 − dz² is −0.03, with z along the axis of Vzz. These counts move charge from anions to cations, so they compare only between sites with like neighbours, and to about 0.03 electron. A positive imbalance makes Vzz more positive, but uneven p orbitals, which aren't counted, often outweigh it.", "The isomer shift is against a source in Pt, from the density at the nucleus by a straight line that is fitted to the measured shifts of 12 sites. It misses those by nearly a fifth of their range, so the shift isn't given as a value."]}, "run_times": {"this_property": ["r²SCAN single point with electric field gradients (3 atoms, 20,280 k-points): 2.1 min on 4 vCPUs (Intel Xeon).", "r²SCAN single point with electric field gradients on a coarser k-mesh as a check (3 atoms, 7,942 k-points): 76 s on 4 vCPUs (Intel Xeon).", "r²SCAN single point (3 atoms, 4,050 k-points): 21 s on 4 vCPUs (Intel Xeon).", "Together these used 15 vCPU-minutes."]}}